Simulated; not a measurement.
{"formula": "Ba2TiS4", "space_group": "P2_1/c", "property": "band gap", "method": {"name": "HSE06, without phonons or spin–orbit coupling, but for the values that name the coupling", "program": "dft", "known_error": "In our tests on 150 semiconductors to which it gave 1 to 4 eV, HSE06 missed the measured gap by 0.3 eV on average, and was up to about 1 eV too narrow in ionic ones."}, "notes": ["HSE06's band edges were sought on its k-mesh, at points where the ground state's bands lie at or near their edges, and where its own levels pointed to a narrower gap. So a place that symmetry doesn't fix is usually taken from those bands, and is only rough.", "Coordinates of k are in the reciprocal axes of the conventional cell."], "values": {"band_gap_eV": 3.21, "gap_type": "direct", "valence_top_at": "near k = (0, 0.4, 0)", "conduction_bottom_at": "near k = (0, 0.4, 0)", "least_direct_gap_eV": 3.21, "band_gap_with_spin_orbit_eV": 3.2}, "structure": {"cell": {"a": 8.435, "b": 8.291, "c": 11.982, "beta": 113.19}, "sites": [["Ba", "4e", 0.0426, 0.2106, 0.3517], ["Ba", "4e", 0.4212, 0.1273, 0.1645], ["Ti", "4e", 0.2949, 0.692, 0.9898], ["S", "4e", 0.0934, 0.6152, 0.4375], ["S", "4e", 0.2413, 0.0037, 0.604], ["S", "4e", 0.2769, 0.5969, 0.8104], ["S", "4e", 0.4433, 0.1946, 0.9077]], "relaxed_in": "r²SCAN+rVV10", "starting_structure": "a calculated one from the Open Quantum Materials Database"}, "ground_state": {"method": "r²SCAN+rVV10", "program": "dft", "energy_above_hull_meV_per_atom": 13, "band_gap_eV": 2.48, "magnetic_order": "none"}, "notes_on_the_results": {"notes": ["The valence bands are as high at the zone-boundary point k = (0, 0.5, 0.5), to within 0.01 eV.", "The conduction bands are as low at a point near k = (0, 0.17, 0), to within 0.01 eV.", "The gap with spin–orbit coupling is HSE06's, less the 0.01 eV that the coupling takes from the gap in r²SCAN on this structure.", "The remaining notes are on the crystal's structure and ground state.", "The crystal lies 13 meV per atom above another structure of this formula, a measured one (COD 1530516) in space group Pnma."]}, "run_times": {"this_property": ["HSE06 single point with band energies (28 atoms, 12 k-points, bands at 8 k-points): 53 s on 32 vCPUs (Intel Xeon).", "r²SCAN single point (28 atoms, 12 k-points): 25 s on 4 vCPUs (Intel Xeon).", "r²SCAN single point (28 atoms, 60 k-points): 24 s on 16 vCPUs (Intel Xeon).", "r²SCAN single point with band energies, 3 runs (28 atoms, 12 k-points): from 12 s (bands at 16 k-points) to 47 s (bands at 60 k-points) on 16 vCPUs, summing to 85 s.", "r²SCAN+SOC single point with band energies (28 atoms, 12 k-points, with a search for the band edges over many further k-points): 26 s on 16 vCPUs (AMD EPYC).", "Together these used 66 vCPU-minutes.", "Of these, the runs added for a study of the band edges with spin–orbit coupling (methods run: r²SCAN, r²SCAN+SOC) used 38 vCPU-minutes.", "A calculation may also rest on runs that weren't added for it."]}}